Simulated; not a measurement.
{"formula": "CuMn2O4", "space_group": "I4_1/amd", "property": "vacancy", "of": {"defect": "Cu vacancy", "charge": 0}, "method": {"name": "r²SCAN+U (U = 1.7 eV on Mn) supercell, relaxed in a fixed cell", "program": "dft", "known_error": ""}, "notes": ["The remaining notes are on the crystal's structure and ground state.", "r²SCAN binds monovalent Cu in oxides too weakly against divalent Cu and the metal, by about 0.1 eV for each Cu atom in our test against measurement. So it makes Cu₂O unstable against CuO and Cu, though the real one is stable.", "r²SCAN+U can choose the wrong magnetic order, or give one to a crystal that really has none.", "With a U, an order of the d orbitals can distort a crystal far more than it really does."], "caution": "The crystal's structure or ground state is in some doubt; see the notes after the results.", "values": {"formation_energy_with_its_atom_put_in_its_element_eV": null, "element_as": null, "change_of_net_moment_muB": null}, "structure": {"origin_choice": 2, "cell": {"a": 5.797, "c": 8.796}, "sites": [["Cu", "4a", 0, 0.75, 0.125], ["Mn", "8d", 0, 0, 0.5], ["O", "16h", 0, 0.0261, 0.2574]], "relaxed_in": "r²SCAN+U (U = 1.7 eV on Mn)", "starting_structure": "a calculated one from the Materials Project"}, "ground_state": {"method": "r²SCAN+U", "program": "dft", "energy_above_hull_meV_per_atom": 33, "magnetic_order": "ferrimagnetic", "kind_of_order_is_decided_in_this_method": false}, "notes_on_the_results": {"notes": ["Its energy isn't settled. The crystal itself has a lower form, into which the defect lets it relax. With the atom put back, the supercell of 84 atoms relaxes to 3 meV per atom under the crystal, or 0.23 eV in all. There O has moved furthest, by 0.16 Å, and to within 0.1 Å the space group is C2/m. In a metal, so small a gain may come from the sampling of k-points. In a supercell of 84 atoms that repeats every 10.2 Å, the calculation gave 0.74 eV for the vacancy, against fcc Cu (space group Fm-3m). The vacancy is set against the supercell relaxed without it, which lies 0.23 eV under the undistorted crystal. The cell's net moment changed by −1.00 μB. A lone vacancy's energy in this crystal may be very different, so nothing here counts as a value. A learned potential (PET-OMat) gave DFT its first guess.", "The remaining notes are on the crystal's structure and ground state.", "The crystal's relaxation began in space group Fd-3m with 14 atoms in the primitive cell, and didn't keep that symmetry.", "The crystal comes out as a metal with its U, which suits insulators: a U favours moments, and an order of charges or orbitals that would open a gap can be missed."]}, "run_times": {"this_property": ["The learned potential PET-OMat, relaxations of a supercell with a vacancy (83 atoms, 1 defect position): 2.0 min on 16 vCPUs (Intel Xeon).", "r²SCAN+U relaxation in a fixed cell, 4 runs (3×3×3 k-mesh, spin-polarised): from 3.7 min (84 atoms, 6 steps) to 5.3 min (83 atoms, 9 steps) on 16 vCPUs (AMD EPYC), summing to 19 min.", "r²SCAN+U single point, 4 runs (spin-polarised): from 34 s (14 atoms, 1,080 k-points) to 11 min (84 atoms, 180 k-points) on 16 vCPUs (AMD EPYC), summing to 24 min.", "r²SCAN+U single point (14 atoms, 162 k-points, spin-polarised): 26 s on 4 vCPUs (AMD EPYC).", "Together these used 12 vCPU-hours.", "Its runs, timed or not, include those on the perfect crystal, but not any shared ones behind its element's energy."]}}